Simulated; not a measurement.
{"formula": "La2Cu3AuAs4", "space_group": "P-4m2", "property": "Mössbauer parameters", "of": {"nucleus": "197Au"}, "method": {"name": "r²SCAN", "program": "dft", "known_error": "Those of linear gold(I) were 11 to 38% too small, and those of square-planar gold(III) up to 1.9 mm/s off, most of all where the measured one is near zero."}, "notes": ["Spin–orbit coupling is left out, which can move the gradients at and beside Au. In our tests it moved some heavy elements' by next to nothing, and Bi's in Bi₂Se₃ by over half."], "values": {"sites": {"Au": {"isomer_shift_mm_per_s": null, "quadrupole_splitting_mm_per_s": -0.31, "Vzz_1e21_V_per_m2": -2.92, "asymmetry": 0, "Vzz_axis": "along c"}}}, "structure": {"cell": {"a": 4.435, "c": 9.792}, "sites": [["La", "2g", 0, 0.5, 0.2577], ["Cu", "1a", 0, 0, 0], ["Cu", "2g", 0, 0.5, 0.6126], ["Au", "1b", 0.5, 0.5, 0], ["As", "1c", 0.5, 0.5, 0.5], ["As", "1d", 0, 0, 0.5], ["As", "2g", 0, 0.5, 0.8555]], "relaxed_in": "r²SCAN", "starting_structure": "a calculated one from the Alexandria database"}, "ground_state": {"method": "r²SCAN", "program": "dft", "energy_above_hull_meV_per_atom": 79, "magnetic_order": "none"}, "notes_on_the_results": {"notes": ["The parameters are for atoms at rest. Velocities are for the γ ray of 77.3 keV. The splitting has the sign of eQVzz, for the ground level's tabulated quadrupole moment Q of +547 mb (Stone, IAEA, INDC(NDS)-0833, 2021).", "At Au the isomer shift comes out as +1.03 mm/s.", "By Löwdin's projections in the DFT code, Au's d orbitals hold 9.64 electrons, and dxy + dx²−y² − (dxz + dyz)/2 − dz² is +0.02, with z along the axis of Vzz. These counts move charge from anions to cations, so they compare only between sites with like neighbours, and to about 0.03 electron. A positive imbalance makes Vzz more positive, but uneven p orbitals, which aren't counted, often outweigh it.", "The isomer shift is against a source in Pt, from the density at the nucleus by a straight line that is fitted to the measured shifts of 12 sites. It misses those by nearly a fifth of their range, so the shift isn't given as a value."]}, "run_times": {"this_property": ["r²SCAN single point with electric field gradients (10 atoms, 2,028 k-points): 2.0 min on 4 vCPUs (Intel Xeon).", "r²SCAN single point with electric field gradients on a coarser k-mesh as a check (10 atoms, 968 k-points): 70 s on 4 vCPUs (Intel Xeon).", "r²SCAN single point (10 atoms, 486 k-points): 76 s on 4 vCPUs (Intel Xeon).", "Together these used 18 vCPU-minutes."]}}